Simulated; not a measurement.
{"formula": "NbFeSb", "space_group": "F-43m", "property": "band gap", "method": {"name": "HSE06, without phonons or spin–orbit coupling, but for the values that name the coupling", "program": "dft", "known_error": "In our tests on eight compounds of Cr, Fe, Co or Ni without moments, HSE06's gap was always wider than the measured one, by 0.5 to 2.3 eV, about as much as it lay above plain r²SCAN's."}, "notes": ["The change that spin–orbit coupling makes to the gap is from HSE06 made self-consistent with it."], "structure": {"cell": {"a": 5.925}, "sites": [["Nb", "4a", 0, 0, 0], ["Fe", "4c", 0.25, 0.25, 0.25], ["Sb", "4b", 0.5, 0.5, 0.5]], "relaxed_in": "r²SCAN", "starting_structure": "a calculated one from the Materials Project"}, "values": {"band_gap_eV": 1.26, "gap_type": "indirect", "valence_top_at": "L", "conduction_bottom_at": "X", "least_direct_gap_eV": 2.12, "least_direct_gap_at": "X", "band_gap_with_spin_orbit_eV": 1.25, "least_direct_gap_with_spin_orbit_eV": 2.11}, "measured": ["The measured band gap is 0.51 eV, at an unstated temperature, from high-temperature transport measurements, taken here to be of the form with space group F-43m (quoted by Tian et al., arXiv:1912.09643, 2019).", "A measured gap includes the effects of vibrations and of spin–orbit coupling, which usually narrow it, and an optical one is lower again by the exciton's binding. Where the gap is indirect, a value that isn't said to be direct or indirect may be the lowest direct gap.", "Measured: band gap 0.41 eV (room-temperature FTIR reflectance)."], "ground_state": {"method": "r²SCAN", "program": "dft", "energy_above_hull_meV_per_atom": 0, "band_gap_eV": 0.74, "band_gap_with_spin_orbit_eV": 0.74, "magnetic_order": "none"}, "run_times": {"this_property": ["HSE06 single point with band energies (3 atoms, 7×7×7 k-mesh, bands at 4 k-points): 21 s on 16 vCPUs (AMD EPYC).", "HSE06 single point (3 atoms, 4×4×4 k-mesh): 3 s on 16 vCPUs (AMD EPYC).", "HSE06+SOC single point (3 atoms, 4×4×4 k-mesh): 10 s on 16 vCPUs (AMD EPYC).", "Together these used 9.1 vCPU-minutes."]}}